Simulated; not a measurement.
{"formula": "BaVS3", "space_group": "P6_3/mmc", "property": "relaxed structure and formation energy", "method": {"name": "r²SCAN", "program": "dft", "known_error": "On magnetic metals in our tests, it missed measured formation enthalpies by 0.08 eV per atom and volumes by 2% on average. Its competing phases and elements may have used any of our builds. Put on one zero, their energies agreed within 0.13 meV per atom in nine of ten, but about one magnetic run in fifty ended in another state."}, "notes": ["A learned potential took the relaxation's first steps, and DFT finished it. No distortion of lower symmetry was looked for, except any that an order of spins or orbitals brings, so the crystal may be unstable against one.", "The hull is built from a list of measured and predicted phases of these elements, in the same method. Most of those were relaxed by a learned potential and then loosely by DFT, which in a few left the potential's cell as it was.", "In our tests the cohesive energies of 22 transition metals missed by 0.4 eV per atom on average, and a compound carries its elements' errors in proportion.", "The states at the Fermi level are averaged over about 0.1 eV.", "The formation energy is relative to bcc Ba, bcc V and orthorhombic S₈.", "A real form can lie above another if it is made at high pressure or temperature. DFT can also misrank two forms, as r²SCAN puts rutile above anatase, and hcp Co above bcc.", "Without a U, r²SCAN can turn an insulating sulfide or selenide with moments into a metal, as r²SCAN did GaV₄S₈ in our tests, though most such metals had no gap in HSE06 either.", "r²SCAN can give a metal moments that are too large, or that the real one lacks, and can choose the wrong order."], "caution": "Some of these results are doubtful; see the notes after them.", "values": {"formation_energy_eV_per_atom": -1.631, "energy_above_hull_meV_per_atom": 44, "cohesive_energy_eV_per_atom": 4.75, "band_gap_eV": 0.0, "states_at_fermi_level_per_eV_per_atom": 0.43, "unenhanced_sommerfeld_coefficient_mJ_per_K2_per_mol_of_atoms": 1.01, "density_g_per_cm3": 4.21, "volume_Å3_per_atom": 22.43, "magnetic_order": "ferromagnetic", "kind_of_order_is_decided_in_this_method": true, "net_moment_μB_per_formula_unit": 1.0, "dimensions_of_bonding": 3, "is_polar": false, "nearest_neighbours_Å": {"V–S": 2.38, "Ba–S": 3.35}, "neighbours": {"Ba": "12 S (6 at 3.35 and 6 at 3.50 Å) [BaS₁₂ anticuboctahedron]", "V": "6 S at 2.38 Å and 2 V at 2.88 Å [VS₆ octahedron, angles 87 to 93°]", "S": "2 V at 2.38 Å (75° apart) and 4 Ba (2 at 3.35 and 2 at 3.50 Å)"}, "lowest_mixture_of_other_formulas": [{"formula": "Ba3V2S7", "space_group": "P6_3", "share_of_atoms": 0.48, "formation_energy_eV_per_atom": -1.826, "structure_is_by_analogy": true}, {"formula": "Ba3V2S8", "space_group": "R-3m", "share_of_atoms": 0.347, "formation_energy_eV_per_atom": -1.705, "structure_is_from": "OQMD"}, {"formula": "V5S8", "space_group": "C2/m", "share_of_atoms": 0.173, "formation_energy_eV_per_atom": -1.2, "structure_is_from": "the Materials Project"}], "energy_above_that_mixture_meV_per_atom": 44}, "measured": ["Measured at an unlisted temperature: a = 6.728 Å and c = 5.626 Å (Ghedira et al., Acta Crystallographica B, 1981; COD 1008062). The relaxed volume is 1.7% larger. In the measured cell, the relaxed fractional coordinates put every atom within 0.04 Å of its measured place.", "The measured resistivity is 700 μΩ cm, along c, at room temperature, by four-probe measurement, on a single crystal (Mihály et al., arXiv:cond-mat/9911122, 1999).", "Measured: density 4.28 g/cm³ (hexagonal, X-ray diffraction).", "Measured: volume 22.06 Å³/atom (diffraction).", "Measured: volume 21.97 Å³/atom (diffraction)."], "structure": {"cell": {"a": 6.7, "c": 5.769}, "sites": [["Ba", "2c", "1/3", "2/3", 0.25], ["V", "2a", 0, 0, 0], ["S", "6h", 0.8374, 0.6748, 0.25]], "relaxed_in": "r²SCAN", "before_relaxation": {"source": "a measured one from the Crystallography Open Database", "space_group": "P6_3/mmc", "cell": {"a": 6.728, "c": 5.626}, "sites": [["Ba", "2c", "1/3", "2/3", 0.25], ["V", "2a", 0, 0, 0], ["S", "6h", 0.8347, 0.6694, 0.25]]}}, "notes_on_the_results": {"notes": ["Through its 12 S, Ba shares faces with 8 Ba and 6 V, and corners with 6 Ba and 6 V. Through its 6 S, V shares faces with 6 Ba and 2 V, and corners with 6 Ba.", "Another structure of this formula, a measured one (COD 1008375) in space group Cmc2_1, lies 29 meV per atom below the crystal. That structure has a formation energy of −1.660 eV per atom and 23.3 Å³ per atom, and is listed with 10 atoms in its primitive cell. On its own mesh of k-points, that structure's gap is 0.6 eV in r²SCAN (a full calculation may find another magnetic order, and a gap that differs by about 1 eV).", "The V ions lie on a symmetry axis and, by a rough count from the net moment, may have their d level partly filled. Uniform strains that split it led to no clearly lower state, but no run started from a Jahn–Teller distortion that alternates from ion to ion. So r²SCAN could have missed a gap that needs such a distortion, or an order of the orbitals or charges."]}, "run_times": {"relaxation_and_ground_state": ["r²SCAN single point, 7 runs (10 atoms): from 7 s (252 k-points, light settings) to 18 s (4×4×4 k-mesh, spin-polarised) on 4 vCPUs (AMD EPYC), summing to 88 s.", "r²SCAN single point, 8 runs (spin-polarised): from 7 s (10 atoms, 576 k-points) to 56 s (20 atoms, 384 k-points) on 16 vCPUs (AMD EPYC), summing to 2.9 min.", "r²SCAN relaxation, 2 runs (spin-polarised, 6 steps): 12 s (10 atoms, 252 k-points) and 43 s (20 atoms, 96 k-points) on 16 vCPUs (AMD EPYC).", "r²SCAN single point, 3 runs (10 atoms, spin-polarised, light settings): from 37 s to 3.0 min (both of those: 5×5×5 k-mesh) on 4 vCPUs (AMD EPYC), summing to 5.3 min.", "r²SCAN single point (20 atoms, 144 k-points, spin-polarised, light settings): 17 s on 16 vCPUs (AMD EPYC).", "r²SCAN relaxation (10 atoms, 252 k-points, spin-polarised, 2 steps): 23 s on 16 vCPUs (AMD EPYC).", "r²SCAN single point with band energies (10 atoms, 768 k-points, bands at 106 k-points, spin-polarised): 16 s on 16 vCPUs (AMD EPYC).", "Together these used 1.7 vCPU-hours."]}}